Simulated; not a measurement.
{"formula": "ZnTe", "space_group": "F-43m", "property": "the electronic and static permittivities, Born charges and optical vibrations at Γ", "method": {"name": "the dielectric response, starting from the crystal as relaxed in r²SCAN+D4", "program": "our DFT code", "run_in": "r²SCAN+D4", "as_run": ["Our DFT code calculated the response to a field by perturbation theory in r²SCAN, and the vibrations at Γ from displacements in r²SCAN+D4, for the relaxed crystal."], "by_quantity": ["birefringence: r²SCAN, of the electrons alone, at long wavelengths; in size", "electronic permittivity: r²SCAN", "refractive index: r²SCAN, of the electrons alone, at long wavelengths"], "in_general": "Perturbation theory gives the electronic permittivity and, except in most magnets, the Born charges. Where it can't take the ground state's functional, another stands in. Harmonic vibrations give the ions' part. Against measurements, r²SCAN's electronic permittivity was typically 5% off (HSE06's 2%), at worst 31% high or 66% low, and the top frequency 3%. Across 120 crystals, r²SCAN's static permittivity was typically 4% off below 20, and 21% above. Our DFT code gives the electrons' response and force constants. A repeat uses VASP. Our own scripts take slopes where runs give only forces or Berry phases, impose symmetry and sum rules, find the modes, and apply Gonze and Lee's formulas."}, "notes": ["Our DFT code calculated the response to a field by perturbation theory in r²SCAN, and the vibrations at Γ from displacements in r²SCAN+D4, for the relaxed crystal."], "values": {"electronic_permittivity": "7.83 (in r²SCAN)", "static_permittivity": 10.3, "refractive_index": "2.799 (in r²SCAN)", "birefringence": "0 (in r²SCAN)", "lowest_optical_vibration_at_Γ_in_cm⁻¹": 180, "highest_vibration_at_Γ_without_the_longitudinal_shift_in_cm⁻¹": 180, "highest_vibration_at_Γ_with_the_longitudinal_shift_in_cm⁻¹": 207}, "structure": {"cell": {"a": 6.089}, "sites": [["Zn", "4a", 0, 0, 0], ["Te", "4c", 0.25, 0.25, 0.25]], "relaxed_in": "r²SCAN+D4", "starting_structure": "a measured one from the Crystallography Open Database"}, "notes_on_the_results": {"notes": ["Electronic permittivity ε∞, with the ions held: 7.83. Well below the gap and above the vibrations, the mean gives a refractive index of 2.799.", "Born charges in e, as means over directions: Zn +2.01, Te −2.01.", "Static permittivity, with the ions free and the cell held: 10.3. The ions' part comes from the vibration at 180 cm⁻¹, whose kinetic energy is 66% Zn and 34% Te.", "Optical vibrations at Γ, without the longitudinal shift, in cm⁻¹: 180* (×3). Those marked * are infrared-active. With the field that a long polar wave brings, the highest frequency in any direction is 207 cm⁻¹."]}, "run_times": {"this_calculation": ["Our DFT code, r²SCAN+D4 finite-difference Γ-point phonons with their ground state (2 atoms, 7×7×7 k-mesh): 7 s on 4 vCPUs (Intel Xeon).", "Our DFT code, r²SCAN DFPT permittivity and Born charges with their ground state (2 atoms, 7×7×7 k-mesh, 8×8×8 k-mesh for the field's response in a reduced basis): 30 s on 4 vCPUs (Intel Xeon).", "Together these used 2.5 vCPU-minutes."]}}